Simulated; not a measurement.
{"material": "Ti₂AlN on InGaP₂(001)", "family": "semiconductors under one contact", "design": {"semiconductor": "InGaP2", "face": "(001)", "contact": "Ti2AlN"}, "name": "Ti₂AlN on InGaP₂(001)", "semiconductor": "InGaP2", "semiconductor_face": "(001)", "contact": "Ti2AlN", "contact_structure": "MAX phase", "contact_space_group": "P6_3/mmc", "spin": "none, so any magnetic order is left out", "terminating_element": null, "segregated_element": null, "method": "Periodic cells of alternating semiconductor and contact, each with two interfaces and its own orientation of the contact, which takes the strain. The learned potential PET-MAD chose each cell's endings and arrangement. Our DFT code then relaxed all but the semiconductor's middle in r²SCAN (PAW, 480 eV). A barrier joins r²SCAN's Fermi level to the bulk's HSE06 band edges through the electrostatic potential in that middle, with spin–orbit coupling in the valence edge. It and the interface energy are means of the cell's two interfaces. The interface energy is against the bulk semiconductor and the strained contact, whose strain energy is the learned potential's, at the chemical potentials given, which are in the middle of any range that is left free, and against the pure element for any added atoms. That with no reservoir has each cell at the potentials that favour it least, of those that the two crystals allow with the difference between the two mixed elements held as given. A relaxation has settled once its forces are under 0.12 eV/Å and the next step promises under 0.03 eV, or once they are under 0.35 eV/Å and two steps have gained under 0.03 eV.", "check_against_measurements": {"summary": "The calculated electron barriers were compared with 84 published values, for cleanly laid metals and a few silicides on 16 semiconductors, and their difference between two semiconductors under one contact was 0.42 eV off (root mean square), or 0.38 eV without two partly finished cases. Diamond, SiC, GaN and ZnO were then set aside, as their barriers had been 0.6 to 1.2 eV off in separate checks of changing the contact, and on the other eleven it was 0.30 eV off, against 0.58 eV for predicting none, with barriers that were 0.16 eV too low on average, and nearly 0.4 eV on ZnS, ZnTe and CdTe. The difference between two contacts on one III–V crystal was worse than predicting none, and so was that between two nitrides or other such compounds on Si or Ge. On Ge, counting a later comparison, six of the seven contacts that were calculated under 0.35 eV measure 0.49 to 0.60. The ordered alloys, InAs, GaSb, AlSb, AlP, BP, BAs, BeTe, CdSe, the polar faces of CdS, compound contacts on any of these but Si and Ge, hole barriers, interface energies and the effect of changing the face are unchecked.", "properties": {"electron barrier": {"bar": "missed, with an error in a change of 0.42 eV, against a bar of 0.40 and 1.50 for predicting no change, once two partly finished cases are counted", "least_change_taken_as_resolved": "0.45 eV"}}, "failed": {"a barrier's change between two contacts on one III–V crystal": "an error in a change of 0.22 eV, against a bar of 0.40 and 0.17 for predicting no change", "a barrier's change between two nitrides or other such compounds on Si or Ge": "an error in a change of 0.36 eV, against a bar of 0.40 and 0.26 for predicting no change"}}, "notes": ["every interface is clean and at 0 K; the search lets the outer 3 to 4 Å of each crystal mix, which for a reactive metal can take up most or all of the contact, as that may be only 11 Å thick", "the search is short and can miss the lowest arrangement, and the barriers have no image lowering or band bending", "the k-mesh is shifted to leave out the zone's centre, so states at a band's very edge aren't sampled; a negative barrier means that the Fermi level lies in the band, and its size is rough", "VASP supplied the band edges' small steps from the k-mesh to the true extrema, and the spin–orbit shift", "the two mixed elements' chemical potentials differ as the energies of formation of InP and GaP do, or as nearly as the contact allows", "InGaP₂ is an ordered crystal, which stands for the alloy with equal parts"], "caution": "Some of these results are doubtful; see the notes after them.", "electron_barrier_eV": 0.53, "hole_barrier_eV": 1.2, "hse06_band_gap_eV": 1.73, "interface_energy_J_per_m2": -0.66, "interface_energy_with_no_reservoir_J_per_m2": 1.5, "values_are": "means over the cells", "cells_without_a_result": 0, "barrier_standard_error_eV": 0.1, "barrier_standard_error_is": "from the 0.14 eV by which such a contact's cells usually scatter", "chemical_potentials_against_the_elements_eV": {"In": -0.35, "Ga": -0.64, "P": -0.35, "Ti": -0.86, "Al": -1.73, "N": -1.73}, "cells": [{"contact_face": "(0001)", "contact_strains_percent": [0.6, -3.2], "area_angstrom2": 112.1, "formula": "Al30Ga28In28N45P66Ti91", "electron_barrier_eV": 0.58, "hole_barrier_eV": 1.16, "interface_energy_J_per_m2": -0.75, "k_mesh": [4, 2, 1], "largest_force_eV_per_angstrom": 0.115, "relaxation_settled": true, "thickest_mixed_layer_angstrom": 0.8, "contact_atoms": 166, "contact_atoms_over_3.6_angstrom_from_the_semiconductors": 108, "structure_from_the_learned_potential": {"lattice_angstrom": [[4.002, 8.004, 0.0], [-12.006, 4.002, 0.0], [-2.911, -2.364, 42.669]], "species": ["Ti", "Ti", "Ti", "Ti", "Ti", "Ti", "Ti", "Ti", "Ti", "Ti", "Ti", "Ti", "Ti", "Ti", "Ti", "N", "N", "N", "N", "N", "N", "N", "N", "N", "N", "N", "N", "N", "N", "N", "Ti", "Ti", "Ti", "Ti", "Ti", "Ti", "Ti", "Ti", "Ti", "Ti", "Ti", "Ti", "Ti", "Ti", "Ti", "P", "P", "P", "P", "P", "P", "P", "P", "P", "In", "In", "In", "In", "In", "In", "In", "P", "P", "P", "P", "P", "P", "P", "Ga", "Ga", "Ga", "Ga", "Ga", "Ga", "Ga", "P", "P", "P", "P", "P", "P", "P", "In", "In", "In", "In", "In", "In", "In", "P", "P", "P", "P", "P", "P", "P", "Ga", "Ga", "Ga", "Ga", "Ga", "Ga", "Ga", "P", "P", "P", "P", "P", "P", "P", "In", "In", "In", "In", "In", "In", "In", "P", "P", "P", "P", "P", "P", "P", "Ga", "Ga", "Ga", "Ga", "Ga", "Ga", "Ga", "P", "P", "P", "P", "P", "P", "P", "In", "In", "In", "In", "In", "In", "In", "P", "P", "P", "P", "P", "P", "P", "Ga", "Ga", "Ga", "Ga", "Ti", "Ga", "Ga", "Ga", "P", "P", "P", "P", "P", "P", "P", "P", "Ti", "Ti", "Ti", "Ti", "Ti", "Ti", "Ti", "Ti", "Ti", "Ti", "Ti", "Ti", "Ti", "Ti", "Ti", "N", "N", "N", "N", "N", "N", "N", "N", "N", "N", "N", "N", "N", "N", "N", "Ti", "Ti", "Ti", "Ti", "Ti", "Ti", "Ti", "Ti", "Ti", "Ti", "Ti", "Ti", "Ti", "Ti", "Ti", "Al", "Al", "Al", "Al", "Al", "Al", "Al", "Al", "Al", "Al", "Al", "Al", "Al", "Al", "Al", "Ti", "Ti", "Ti", "Ti", "Ti", "Ti", "Ti", "Ti", "Ti", "Ti", "Ti", "Ti", "Ti", "Ti", "Ti", "N", "N", "N", "N", "N", "N", "N", "N", "N", "N", "N", "N", "N", "N", "N", "Ti", "Ti", "Ti", "Ti", "Ti", "Ti", "Ti", "Ti", "Ti", "Ti", "Ti", "Ti", "Ti", "Ti", "Ti", "Al", "Al", "Al", "Al", "Al", "Al", "Al", "Al", "Al", "Al", "Al", "Al", "Al", "Al", "Al"], "cartesian_positions_angstrom": [[-2.28, 9.531, -15.787], [-0.659, 7.073, -15.763], [-3.617, 6.781, -15.769], [-5.236, 9.256, -15.76], [-7.876, 3.899, -15.744], [-3.339, 1.781, -15.722], [-9.482, 6.319, -15.718], [-10.822, 3.62, -15.711], [-0.413, 2.03, -15.709], [-6.55, 6.569, -15.718], [0.912, 4.702, -15.7], [2.267, 7.353, -15.696], [-8.16, 8.992, -15.694], [-2.031, 4.408, -15.694], [-4.935, 4.154, -15.694], [-3.705, 8.515, -14.706], [-0.758, 8.802, -14.664], [-6.639, 8.274, -14.581], [-10.887, 5.328, -14.566], [-1.824, 1.031, -14.562], [-7.959, 5.622, -14.566], [-2.096, 6.087, -14.555], [-9.58, 8.011, -14.543], [-5.285, 10.918, -14.54], [0.846, 6.392, -14.527], [-6.364, 3.186, -14.535], [-5.023, 5.847, -14.536], [-0.514, 3.714, -14.518], [-8.214, 10.66, -14.477], [-3.442, 3.442, -14.458], [-2.19, 7.826, -13.604], [-5.074, 7.576, -13.482], [-9.334, 4.597, -13.449], [0.708, 8.088, -13.416], [-3.765, 10.158, -13.395], [-6.477, 4.852, -13.397], [-0.597, 5.395, -13.378], [1.012, 3.005, -13.362], [-0.267, 0.337, -13.35], [-1.918, 2.679, -13.347], [-8.057, 7.342, -13.322], [-4.882, 2.412, -13.299], [2.348, 5.692, -13.291], [-6.678, 9.925, -13.276], [-3.538, 5.125, -13.245], [-7.889, 3.795, -11.577], [-3.491, 7.799, -11.575], [-0.985, 8.101, -11.531], [-1.702, 4.261, -11.497], [-6.465, 7.881, -11.492], [2.187, 7.992, -11.469], [-5.038, 4.203, -11.484], [-9.78, 7.91, -11.466], [-10.582, 3.962, -11.455], [-5.968, 2.124, -10.065], [-2.012, 2.097, -9.939], [-6.072, 9.92, -9.909], [2.039, 5.977, -9.877], [-6.002, 5.973, -9.819], [-10.076, 5.954, -9.833], [-2.023, 6.185, -9.813], [-3.983, 9.977, -8.434], [-4.013, 2.053, -8.376], [0.031, 6.029, -8.334], [-8.042, 5.942, -8.33], [-0.065, 2.041, -8.317], [-8.01, 9.978, -8.295], [-4.005, 6.032, -8.253], [-8.019, 3.94, -7.046], [-8.01, 7.972, -7.012], [-3.998, 4.001, -7.006], [-3.983, 8.048, -7.011], [-0.011, 0.002, -7.022], [-0.006, 4.036, -7.007], [0.034, 8.053, -7.049], [-10.009, 3.995, -5.732], [-10.007, 7.998, -5.716], [-6.02, 3.991, -5.731], [-5.996, 8.006, -5.725], [2.005, 8.01, -5.718], [-2.0, 4.006, -5.71], [-1.969, 8.017, -5.733], [-6.003, 10.005, -4.164], [-10.005, 6.003, -4.164], [-6.003, 2.001, -4.164], [-6.003, 6.003, -4.164], [2.001, 6.003, -4.164], [-2.001, 2.001, -4.164], [-2.001, 6.003, -4.164], [-4.002, 10.005, -2.616], [-8.004, 6.003, -2.616], [-4.002, 2.001, -2.616], [-4.002, 6.003, -2.616], [-8.004, 10.005, -2.616], [0.0, 2.001, -2.616], [0.0, 6.003, -2.616], [-8.004, 4.002, -1.308], [-8.004, 8.004, -1.308], [-4.002, 4.002, -1.308], [-4.002, 8.004, -1.308], [0.0, 0.0, -1.308], [0.0, 4.002, -1.308], [0.0, 8.004, -1.308], [-10.005, 4.002, 0.0], [-10.005, 8.004, 0.0], [-6.003, 4.002, 0.0], [-6.003, 8.004, 0.0], [2.001, 8.004, 0.0], [-2.001, 4.002, 0.0], [-2.001, 8.004, 0.0], [-6.003, 10.005, 1.549], [-10.005, 6.003, 1.549], [-6.003, 2.001, 1.549], [-6.003, 6.003, 1.549], [2.001, 6.003, 1.549], [-2.001, 2.001, 1.549], [-2.001, 6.003, 1.549], [-4.002, 10.005, 3.098], [-8.004, 6.003, 3.098], [-4.002, 2.001, 3.098], [-4.002, 6.003, 3.098], [-8.004, 10.005, 3.098], [0.0, 2.001, 3.098], [0.0, 6.003, 3.098], [-8.004, 4.002, 4.406], [-8.004, 8.004, 4.406], [-4.002, 4.002, 4.406], [-4.002, 8.004, 4.406], [0.0, 0.0, 4.406], [0.0, 4.002, 4.406], [0.0, 8.004, 4.406], [-9.998, 3.87, 5.762], [-10.019, 7.868, 5.711], [-6.015, 3.999, 5.751], [-5.99, 8.011, 5.78], [2.016, 7.998, 5.666], [-1.971, 4.08, 5.703], [-2.035, 8.151, 5.677], [1.97, 5.935, 7.099], [-1.841, 2.028, 7.143], [-2.063, 6.165, 7.154], [-9.918, 5.855, 7.299], [-5.987, 5.994, 7.318], [-2.2, 10.049, 7.392], [-5.901, 9.931, 7.483], [-3.926, 2.296, 8.472], [-0.019, 6.308, 8.594], [-8.15, 9.688, 8.7], [0.052, 1.661, 8.813], [-7.961, 5.613, 8.901], [-3.933, 6.307, 8.906], [-3.988, 9.954, 9.307], [0.323, 8.385, 9.673], [-3.837, 4.183, 9.8], [-8.165, 7.671, 9.884], [-8.152, 11.608, 9.981], [-1.216, 6.205, 10.691], [-7.945, 3.977, 10.791], [-3.991, 7.935, 10.805], [-0.14, 2.462, 11.009], [-1.984, 4.011, 11.289], [2.04, 8.55, 11.316], [-1.266, 8.543, 11.434], [-5.386, 3.819, 11.445], [-6.43, 11.15, 11.448], [-9.901, 7.535, 11.474], [-6.519, 7.896, 11.484], [0.895, 5.74, 11.527], [-1.927, 2.319, 13.143], [3.697, 7.948, 13.156], [0.651, 7.644, 13.175], [-3.598, 4.685, 13.207], [-8.116, 6.917, 13.236], [-3.853, 9.819, 13.256], [-4.946, 2.08, 13.248], [-5.168, 7.159, 13.262], [-2.317, 7.388, 13.258], [-9.407, 4.248, 13.285], [-6.792, 9.576, 13.288], [-0.687, 5.002, 13.298], [-6.578, 4.483, 13.312], [2.242, 5.246, 13.36], [0.976, 2.595, 13.384], [-3.41, 1.346, 14.371], [2.198, 6.985, 14.397], [-5.264, 8.839, 14.42], [-2.354, 9.101, 14.428], [-0.76, 6.688, 14.44], [-0.48, 1.609, 14.447], [-6.598, 6.186, 14.451], [-3.682, 6.398, 14.447], [-2.095, 4.004, 14.459], [-8.19, 8.562, 14.47], [-7.944, 3.484, 14.492], [-5.019, 3.765, 14.485], [0.853, 4.292, 14.501], [-6.861, 11.256, 14.5], [-9.523, 5.917, 14.509], [-1.895, 0.646, 15.569], [-3.486, 3.026, 15.59], [-0.828, 8.381, 15.591], [-8.302, 10.272, 15.616], [-5.082, 5.452, 15.615], [-3.752, 8.119, 15.617], [-2.168, 5.71, 15.616], [-6.674, 7.861, 15.624], [-5.348, 10.52, 15.63], [-6.423, 2.773, 15.631], [0.77, 6.004, 15.634], [-0.571, 3.313, 15.637], [-8.013, 5.196, 15.642], [-10.961, 4.919, 15.643], [-9.61, 7.597, 15.671], [3.625, 7.95, 17.859], [0.963, 2.612, 17.876], [-1.973, 2.334, 17.855], [-4.893, 2.067, 17.857], [2.305, 5.297, 17.872], [-0.637, 5.015, 17.864], [-3.564, 4.735, 17.856], [-6.492, 4.478, 17.87], [-9.432, 4.213, 17.871], [0.699, 7.688, 17.852], [-2.229, 7.411, 17.856], [-5.158, 7.147, 17.864], [-8.087, 6.884, 17.872], [-3.83, 9.806, 17.868], [-6.771, 9.552, 17.865], [-1.887, 0.648, 20.107], [-0.554, 3.316, 20.105], [-3.486, 3.047, 20.105], [-6.419, 2.78, 20.105], [0.781, 5.986, 20.105], [-2.152, 5.716, 20.105], [-5.084, 5.449, 20.107], [-8.02, 5.184, 20.107], [-10.958, 4.917, 20.106], [-0.818, 8.384, 20.104], [-3.751, 8.116, 20.105], [-6.686, 7.853, 20.108], [-9.623, 7.587, 20.106], [-5.354, 10.52, 20.107], [-8.289, 10.256, 20.108], [-0.472, 1.625, 21.282], [0.863, 4.294, 21.28], [-2.07, 4.025, 21.282], [-5.004, 3.758, 21.282], [2.198, 6.962, 21.283], [-0.736, 6.693, 21.282], [-3.67, 6.426, 21.283], [-6.605, 6.161, 21.283], [-9.543, 5.895, 21.281], [-3.405, 1.357, 21.282], [-2.337, 9.094, 21.28], [-5.272, 8.829, 21.282], [-8.207, 8.564, 21.282], [-7.94, 3.493, 21.281], [-6.874, 11.232, 21.282], [3.613, 7.939, 22.462], [0.943, 2.602, 22.458], [-1.989, 2.333, 22.46], [-4.923, 2.064, 22.456], [2.279, 5.271, 22.46], [-0.654, 5.001, 22.46], [-3.586, 4.732, 22.46], [-6.524, 4.466, 22.458], [-9.461, 4.202, 22.459], [0.68, 7.669, 22.461], [-2.252, 7.402, 22.458], [-5.188, 7.137, 22.458], [-8.127, 6.871, 22.457], [-3.856, 9.805, 22.455], [-6.792, 9.542, 22.46], [-1.912, 0.647, 24.704], [-0.582, 3.31, 24.706], [-3.518, 3.026, 24.698], [-6.45, 2.753, 24.695], [0.756, 5.976, 24.708], [-2.164, 5.713, 24.7], [-5.11, 5.436, 24.678], [-8.058, 5.171, 24.687], [-10.983, 4.922, 24.705], [-0.84, 8.38, 24.7], [-3.765, 8.128, 24.689], [-6.721, 7.86, 24.678], [-9.668, 7.585, 24.695], [-5.373, 10.515, 24.701], [-8.319, 10.253, 24.701]]}, "structure_relaxed_in_r2scan": {"lattice_angstrom": [[4.002, 8.004, 0.0], [-12.006, 4.002, 0.0], [-2.89, -2.401, 42.708]], "species": ["Ti", "Ti", "Ti", "Ti", "Ti", "Ti", "Ti", "Ti", "Ti", "Ti", "Ti", "Ti", "Ti", "Ti", "Ti", "N", "N", "N", "N", "N", "N", "N", "N", "N", "N", "N", "N", "N", "N", "N", "Ti", "Ti", "Ti", "Ti", "Ti", "Ti", "Ti", "Ti", "Ti", "Ti", "Ti", "Ti", "Ti", "Ti", "Ti", "P", "P", "P", "P", "P", "P", "P", "P", "P", "In", "In", "In", "In", "In", "In", "In", "P", "P", "P", "P", "P", "P", "P", "Ga", "Ga", "Ga", "Ga", "Ga", "Ga", "Ga", "P", "P", "P", "P", "P", "P", "P", "In", "In", "In", "In", "In", "In", "In", "P", "P", "P", "P", "P", "P", "P", "Ga", "Ga", "Ga", "Ga", "Ga", "Ga", "Ga", "P", "P", "P", "P", "P", "P", "P", "In", "In", "In", "In", "In", "In", "In", "P", "P", "P", "P", "P", "P", "P", "Ga", "Ga", "Ga", "Ga", "Ga", "Ga", "Ga", "P", "P", "P", "P", "P", "P", "P", "In", "In", "In", "In", "In", "In", "In", "P", "P", "P", "P", "P", "P", "P", "Ga", "Ga", "Ga", "Ga", "Ti", "Ga", "Ga", "Ga", "P", "P", "P", "P", "P", "P", "P", "P", "Ti", "Ti", "Ti", "Ti", "Ti", "Ti", "Ti", "Ti", "Ti", "Ti", "Ti", "Ti", "Ti", "Ti", "Ti", "N", "N", "N", "N", "N", "N", "N", "N", "N", "N", "N", "N", "N", "N", "N", "Ti", "Ti", "Ti", "Ti", "Ti", "Ti", "Ti", "Ti", "Ti", "Ti", "Ti", "Ti", "Ti", "Ti", "Ti", "Al", "Al", "Al", "Al", "Al", "Al", "Al", "Al", "Al", "Al", "Al", "Al", "Al", "Al", "Al", "Ti", "Ti", "Ti", "Ti", "Ti", "Ti", "Ti", "Ti", "Ti", "Ti", "Ti", "Ti", "Ti", "Ti", "Ti", "N", "N", "N", "N", "N", "N", "N", "N", "N", "N", "N", "N", "N", "N", "N", "Ti", "Ti", "Ti", "Ti", "Ti", "Ti", "Ti", "Ti", "Ti", "Ti", "Ti", "Ti", "Ti", "Ti", "Ti", "Al", "Al", "Al", "Al", "Al", "Al", "Al", "Al", "Al", "Al", "Al", "Al", "Al", "Al", "Al"], "cartesian_positions_angstrom": [[-2.293, 9.557, -15.777], [-0.676, 7.126, -15.742], [-3.63, 6.834, -15.744], [-5.25, 9.281, -15.763], [-7.894, 3.944, -15.753], [-3.37, 1.811, -15.716], [-9.5, 6.366, -15.733], [-10.844, 3.658, -15.723], [-0.427, 2.08, -15.724], [-6.569, 6.594, -15.722], [0.892, 4.754, -15.71], [2.24, 7.396, -15.687], [-8.176, 9.026, -15.7], [-2.052, 4.463, -15.706], [-4.963, 4.188, -15.678], [-3.721, 8.55, -14.662], [-0.775, 8.839, -14.608], [-6.664, 8.312, -14.577], [-10.912, 5.383, -14.577], [-1.832, 1.081, -14.557], [-7.987, 5.664, -14.568], [-2.11, 6.144, -14.539], [-9.607, 8.05, -14.548], [-5.316, 10.957, -14.565], [0.835, 6.439, -14.495], [-6.388, 3.224, -14.528], [-5.056, 5.886, -14.516], [-0.538, 3.771, -14.539], [-8.238, 10.694, -14.485], [-3.462, 3.472, -14.474], [-2.214, 7.874, -13.495], [-5.103, 7.615, -13.445], [-9.382, 4.66, -13.48], [0.732, 8.16, -13.367], [-3.803, 10.223, -13.443], [-6.524, 4.906, -13.361], [-0.606, 5.444, -13.361], [0.966, 3.066, -13.347], [-0.265, 0.385, -13.362], [-1.931, 2.748, -13.385], [-8.079, 7.383, -13.321], [-4.886, 2.443, -13.27], [2.344, 5.723, -13.291], [-6.693, 9.946, -13.258], [-3.559, 5.174, -13.246], [-8.076, 3.826, -11.572], [-3.555, 7.23, -11.641], [-0.838, 8.215, -11.505], [-1.612, 4.248, -11.487], [-6.53, 7.903, -11.476], [2.314, 7.833, -11.468], [-5.042, 4.224, -11.454], [-9.763, 7.846, -11.46], [-10.589, 4.006, -11.442], [-5.922, 2.116, -10.099], [-2.012, 2.042, -10.065], [-6.059, 9.917, -9.939], [2.059, 5.866, -9.882], [-5.994, 5.991, -9.819], [-10.078, 5.964, -9.789], [-2.025, 6.149, -9.81], [-3.954, 9.939, -8.48], [-3.978, 2.047, -8.398], [0.043, 6.021, -8.343], [-8.021, 5.929, -8.313], [-0.101, 2.019, -8.328], [-7.987, 9.967, -8.286], [-4.006, 5.996, -8.227], [-8.003, 3.908, -7.061], [-7.995, 7.963, -7.0], [-3.994, 3.979, -6.996], [-3.967, 8.024, -7.015], [-0.012, -0.004, -7.022], [-0.015, 4.021, -7.02], [0.046, 8.05, -7.066], [-10.0, 3.99, -5.735], [-10.01, 7.996, -5.718], [-6.017, 3.981, -5.722], [-5.982, 8.005, -5.715], [2.006, 8.008, -5.71], [-1.997, 4.005, -5.699], [-1.957, 8.014, -5.729], [-6.003, 10.005, -4.164], [-10.005, 6.003, -4.164], [-6.003, 2.001, -4.164], [-6.003, 6.003, -4.164], [2.001, 6.003, -4.164], [-2.001, 2.001, -4.164], [-2.001, 6.003, -4.164], [-4.002, 10.005, -2.616], [-8.004, 6.003, -2.616], [-4.002, 2.001, -2.616], [-4.002, 6.003, -2.616], [-8.004, 10.005, -2.616], [0.0, 2.001, -2.616], [0.0, 6.003, -2.616], [-8.004, 4.002, -1.308], [-8.004, 8.004, -1.308], [-4.002, 4.002, -1.308], [-4.002, 8.004, -1.308], [0.0, 0.0, -1.308], [0.0, 4.002, -1.308], [0.0, 8.004, -1.308], [-10.005, 4.002, 0.0], [-10.005, 8.004, 0.0], [-6.003, 4.002, 0.0], [-6.003, 8.004, 0.0], [2.001, 8.004, 0.0], [-2.001, 4.002, 0.0], [-2.001, 8.004, 0.0], [-6.003, 10.005, 1.549], [-10.005, 6.003, 1.549], [-6.003, 2.001, 1.549], [-6.003, 6.003, 1.549], [2.001, 6.003, 1.549], [-2.001, 2.001, 1.549], [-2.001, 6.003, 1.549], [-4.002, 10.005, 3.098], [-8.004, 6.003, 3.098], [-4.002, 2.001, 3.098], [-4.002, 6.003, 3.098], [-8.004, 10.005, 3.098], [0.0, 2.001, 3.098], [0.0, 6.003, 3.098], [-8.004, 4.002, 4.406], [-8.004, 8.004, 4.406], [-4.002, 4.002, 4.406], [-4.002, 8.004, 4.406], [0.0, 0.0, 4.406], [0.0, 4.002, 4.406], [0.0, 8.004, 4.406], [-9.996, 3.884, 5.756], [-10.02, 7.872, 5.705], [-6.015, 3.994, 5.741], [-5.988, 8.022, 5.765], [2.015, 8.008, 5.657], [-1.973, 4.077, 5.688], [-2.032, 8.157, 5.667], [1.964, 5.945, 7.086], [-1.833, 2.034, 7.143], [-2.047, 6.163, 7.139], [-9.913, 5.862, 7.314], [-5.977, 5.998, 7.298], [-2.213, 10.046, 7.4], [-5.876, 9.942, 7.484], [-3.927, 2.253, 8.459], [-0.013, 6.279, 8.588], [-8.14, 9.709, 8.662], [0.048, 1.696, 8.824], [-7.936, 5.618, 8.876], [-3.926, 6.271, 8.856], [-3.982, 9.939, 9.323], [0.304, 8.356, 9.697], [-3.831, 4.159, 9.763], [-8.151, 7.691, 9.842], [-8.174, 11.615, 9.957], [-1.205, 6.195, 10.707], [-7.937, 3.988, 10.826], [-3.993, 7.84, 10.813], [-0.173, 2.517, 11.023], [-2.046, 4.032, 11.29], [2.047, 8.562, 11.294], [-1.297, 8.567, 11.422], [-5.337, 3.928, 11.453], [-6.464, 11.212, 11.441], [-9.806, 7.448, 11.474], [-6.526, 7.885, 11.465], [0.91, 5.754, 11.517], [-1.925, 2.32, 13.166], [3.686, 7.934, 13.172], [0.635, 7.665, 13.165], [-3.6, 4.691, 13.215], [-8.113, 6.921, 13.266], [-3.869, 9.843, 13.29], [-4.995, 2.09, 13.268], [-5.185, 7.152, 13.252], [-2.333, 7.403, 13.252], [-9.412, 4.228, 13.276], [-6.788, 9.58, 13.302], [-0.69, 5.005, 13.265], [-6.595, 4.455, 13.306], [2.259, 5.26, 13.344], [0.988, 2.6, 13.37], [-3.419, 1.366, 14.36], [2.193, 6.988, 14.41], [-5.265, 8.845, 14.44], [-2.37, 9.099, 14.452], [-0.775, 6.688, 14.426], [-0.48, 1.612, 14.447], [-6.598, 6.173, 14.447], [-3.689, 6.398, 14.428], [-2.096, 4.004, 14.459], [-8.192, 8.562, 14.48], [-7.96, 3.477, 14.523], [-5.028, 3.769, 14.49], [0.863, 4.306, 14.492], [-6.866, 11.26, 14.495], [-9.528, 5.91, 14.501], [-1.905, 0.651, 15.564], [-3.495, 3.031, 15.602], [-0.83, 8.383, 15.593], [-8.306, 10.275, 15.63], [-5.092, 5.457, 15.621], [-3.762, 8.112, 15.629], [-2.179, 5.709, 15.611], [-6.676, 7.861, 15.631], [-5.369, 10.516, 15.666], [-6.428, 2.771, 15.657], [0.763, 6.012, 15.62], [-0.577, 3.32, 15.625], [-8.018, 5.202, 15.643], [-10.97, 4.92, 15.646], [-9.617, 7.598, 15.674], [3.645, 7.953, 17.87], [0.983, 2.613, 17.884], [-1.952, 2.34, 17.864], [-4.871, 2.07, 17.872], [2.321, 5.3, 17.878], [-0.618, 5.021, 17.868], [-3.544, 4.735, 17.863], [-6.472, 4.481, 17.883], [-9.415, 4.216, 17.883], [0.721, 7.694, 17.859], [-2.207, 7.41, 17.863], [-5.136, 7.143, 17.881], [-8.068, 6.887, 17.887], [-3.812, 9.806, 17.89], [-6.76, 9.552, 17.883], [-1.893, 0.649, 20.126], [-0.561, 3.32, 20.125], [-3.492, 3.051, 20.121], [-6.424, 2.784, 20.124], [0.776, 5.99, 20.121], [-2.159, 5.719, 20.114], [-5.09, 5.45, 20.123], [-8.028, 5.187, 20.125], [-10.962, 4.921, 20.121], [-0.825, 8.386, 20.12], [-3.756, 8.118, 20.128], [-6.693, 7.856, 20.131], [-9.63, 7.589, 20.122], [-5.361, 10.523, 20.126], [-8.297, 10.258, 20.124], [-0.476, 1.629, 21.3], [0.859, 4.298, 21.302], [-2.074, 4.029, 21.302], [-5.008, 3.761, 21.305], [2.192, 6.965, 21.304], [-0.739, 6.697, 21.3], [-3.674, 6.428, 21.303], [-6.608, 6.162, 21.302], [-9.546, 5.897, 21.304], [-3.408, 1.36, 21.301], [-2.34, 9.097, 21.304], [-5.274, 8.831, 21.305], [-8.211, 8.566, 21.305], [-7.943, 3.495, 21.304], [-6.878, 11.235, 21.303], [3.611, 7.944, 22.485], [0.942, 2.604, 22.48], [-1.991, 2.339, 22.484], [-4.925, 2.067, 22.482], [2.278, 5.274, 22.482], [-0.656, 5.008, 22.48], [-3.588, 4.738, 22.482], [-6.524, 4.47, 22.484], [-9.462, 4.207, 22.484], [0.676, 7.674, 22.488], [-2.255, 7.405, 22.483], [-5.189, 7.139, 22.486], [-8.128, 6.872, 22.484], [-3.856, 9.809, 22.48], [-6.791, 9.544, 22.483], [-1.935, 0.652, 24.733], [-0.612, 3.309, 24.741], [-3.549, 3.031, 24.734], [-6.476, 2.753, 24.736], [0.731, 5.976, 24.739], [-2.199, 5.715, 24.738], [-5.13, 5.439, 24.724], [-8.075, 5.171, 24.724], [-11.002, 4.919, 24.736], [-0.869, 8.377, 24.736], [-3.787, 8.121, 24.73], [-6.74, 7.852, 24.716], [-9.692, 7.575, 24.728], [-5.392, 10.514, 24.734], [-8.343, 10.253, 24.729]]}}, {"contact_face": "(0001)", "contact_strains_percent": [5.7, -1.3], "area_angstrom2": 96.1, "formula": "Al36Ga24In24N48P56Ti97", "electron_barrier_eV": 0.49, "hole_barrier_eV": 1.24, "interface_energy_J_per_m2": -0.58, "rough_electron_barriers_at_the_semiconductors_upper_and_lower_faces_from_the_field_in_its_middle_eV": [0.42, 0.57], "k_mesh": [4, 4, 1], "largest_force_eV_per_angstrom": 0.061, "relaxation_settled": true, "thickest_mixed_layer_angstrom": 0.7, "contact_atoms": 181, "contact_atoms_over_3.6_angstrom_from_the_semiconductors": 133, "structure_from_the_learned_potential": {"lattice_angstrom": [[4.002, 8.004, 0.0], [-8.004, 8.004, 0.0], [-3.195, 5.151, 48.945]], "species": ["Ti", "Ti", "Ti", "Ti", "Ti", "Ti", "Ti", "Ti", "Ti", "Ti", "Ti", "Ti", "N", "N", "N", "N", "N", "N", "N", "N", "N", "N", "N", "N", "Ti", "Ti", "Ti", "Ti", "Ti", "Ti", "Ti", "Ti", "Ti", "Ti", "Ti", "Ti", "P", "P", "P", "P", "P", "P", "P", "P", "In", "In", "In", "In", "In", "In", "P", "P", "P", "P", "P", "P", "Ga", "Ga", "Ga", "Ga", "Ga", "Ga", "P", "P", "P", "P", "P", "P", "In", "In", "In", "In", "In", "In", "P", "P", "P", "P", "P", "P", "Ga", "Ga", "Ga", "Ga", "Ga", "Ga", "P", "P", "P", "P", "P", "P", "In", "In", "In", "In", "In", "In", "P", "P", "P", "P", "P", "P", "Ga", "Ga", "Ga", "Ga", "Ga", "Ga", "P", "P", "P", "P", "P", "P", "In", "In", "In", "In", "In", "In", "P", "P", "P", "P", "P", "P", "Ga", "Ga", "Ga", "Ga", "Ti", "Ga", "Ga", "P", "P", "P", "P", "P", "P", "Ti", "Ti", "Ti", "Ti", "Ti", "Ti", "Ti", "Ti", "Ti", "Ti", "Ti", "Ti", "N", "N", "N", "N", "N", "N", "N", "N", "N", "N", "N", "N", "Ti", "Ti", "Ti", "Ti", "Ti", "Ti", "Ti", "Ti", "Ti", "Ti", "Ti", "Ti", "Al", "Al", "Al", "Al", "Al", "Al", "Al", "Al", "Al", "Al", "Al", "Al", "Ti", "Ti", "Ti", "Ti", "Ti", "Ti", "Ti", "Ti", "Ti", "Ti", "Ti", "Ti", "N", "N", "N", "N", "N", "N", "N", "N", "N", "N", "N", "N", "Ti", "Ti", "Ti", "Ti", "Ti", "Ti", "Ti", "Ti", "Ti", "Ti", "Ti", "Ti", "Al", "Al", "Al", "Al", "Al", "Al", "Al", "Al", "Al", "Al", "Al", "Al", "Ti", "Ti", "Ti", "Ti", "Ti", "Ti", "Ti", "Ti", "Ti", "Ti", "Ti", "Ti", "N", "N", "N", "N", "N", "N", "N", "N", "N", "N", "N", "N", "Ti", "Ti", "Ti", "Ti", "Ti", "Ti", "Ti", "Ti", "Ti", "Ti", "Ti", "Ti", "Al", "Al", "Al", "Al", "Al", "Al", "Al", "Al", "Al", "Al", "Al", "Al"], "cartesian_positions_angstrom": [[1.089, 2.621, -15.71], [2.423, 5.329, -15.709], [-3.887, 10.57, -15.698], [3.76, 7.962, -15.693], [-2.549, 13.302, -15.695], [-5.208, 7.928, -15.656], [-0.576, 5.333, -15.617], [-1.916, 2.632, -15.605], [0.755, 7.976, -15.602], [-3.564, 5.309, -15.602], [-0.902, 10.591, -15.589], [-2.224, 7.944, -15.568], [-4.024, 12.4, -14.69], [0.983, 4.429, -14.607], [-5.344, 9.712, -14.57], [-1.034, 12.392, -14.548], [-0.342, 1.772, -14.539], [-6.681, 7.039, -14.546], [-2.012, 4.402, -14.513], [2.325, 7.071, -14.514], [-2.363, 9.709, -14.434], [0.659, 9.752, -14.423], [-3.693, 7.038, -14.42], [-0.669, 7.055, -14.403], [-5.454, 11.528, -13.579], [-6.82, 8.792, -13.514], [-2.554, 11.546, -13.455], [-4.127, 14.146, -13.421], [-0.385, 3.565, -13.379], [2.288, 8.794, -13.389], [-3.839, 8.76, -13.331], [-3.485, 3.566, -13.324], [0.928, 6.169, -13.316], [-5.172, 6.107, -13.303], [-0.752, 8.76, -13.272], [-2.122, 6.124, -13.258], [-4.226, 12.24, -11.616], [3.922, 7.888, -11.603], [0.909, 8.032, -11.502], [-1.2, 11.968, -11.493], [-1.871, 3.963, -11.467], [-2.397, 8.035, -11.469], [1.385, 3.937, -11.468], [-5.679, 8.064, -11.468], [1.933, 6.09, -9.997], [1.976, 9.902, -9.925], [-1.931, 10.042, -9.887], [-1.908, 13.928, -9.906], [-2.009, 5.994, -9.873], [-6.01, 10.037, -9.781], [-4.01, 14.021, -8.435], [-3.95, 10.066, -8.338], [-0.008, 6.009, -8.329], [-0.052, 1.959, -8.317], [0.024, 9.997, -8.291], [-3.975, 6.017, -8.293], [-4.0, 4.008, -7.0], [-3.982, 8.037, -7.021], [-4.005, 12.063, -7.042], [0.004, -0.036, -7.033], [-0.021, 4.0, -7.032], [0.004, 7.992, -7.005], [-2.013, 12.016, -5.724], [-5.996, 8.004, -5.734], [-6.008, 12.008, -5.74], [2.014, 7.99, -5.718], [-2.001, 3.999, -5.71], [-1.994, 8.008, -5.712], [-2.001, 10.005, -4.164], [-6.003, 6.003, -4.164], [-6.003, 10.005, -4.164], [2.001, 6.003, -4.164], [-2.001, 2.001, -4.164], [-2.001, 6.003, -4.164], [0.0, 10.005, -2.616], [-4.002, 6.003, -2.616], [-4.002, 10.005, -2.616], [-4.002, 14.007, -2.616], [0.0, 2.001, -2.616], [0.0, 6.003, -2.616], [-4.002, 4.002, -1.308], [-4.002, 8.004, -1.308], [-4.002, 12.006, -1.308], [0.0, 0.0, -1.308], [0.0, 4.002, -1.308], [0.0, 8.004, -1.308], [-2.001, 12.006, 0.0], [-6.003, 8.004, 0.0], [-6.003, 12.006, 0.0], [2.001, 8.004, 0.0], [-2.001, 4.002, 0.0], [-2.001, 8.004, 0.0], [-2.001, 10.005, 1.549], [-6.003, 6.003, 1.549], [-6.003, 10.005, 1.549], [2.001, 6.003, 1.549], [-2.001, 2.001, 1.549], [-2.001, 6.003, 1.549], [0.0, 10.005, 3.098], [-4.002, 6.003, 3.098], [-4.002, 10.005, 3.098], [-4.002, 14.007, 3.098], [0.0, 2.001, 3.098], [0.0, 6.003, 3.098], [-4.002, 4.002, 4.406], [-4.002, 8.004, 4.406], [-4.002, 12.006, 4.406], [0.0, 0.0, 4.406], [0.0, 4.002, 4.406], [0.0, 8.004, 4.406], [-2.042, 12.124, 5.743], [-6.018, 7.969, 5.765], [-5.987, 12.034, 5.766], [2.043, 7.885, 5.745], [-1.986, 3.905, 5.672], [-2.016, 8.085, 5.67], [-2.003, 5.996, 7.007], [-2.069, 10.104, 7.203], [-1.938, 1.895, 7.22], [-6.01, 10.002, 7.248], [-2.178, 14.052, 7.446], [2.159, 5.957, 7.446], [-3.936, 6.013, 8.579], [-0.08, 5.961, 8.59], [-0.01, 9.989, 8.658], [-4.036, 10.189, 8.96], [0.038, 1.771, 8.972], [-4.011, 13.995, 9.315], [-3.744, 4.015, 9.815], [-0.271, 7.965, 9.822], [-3.814, 7.995, 9.827], [-0.171, 3.977, 9.841], [-6.019, 10.0, 10.657], [-3.775, 11.992, 10.822], [3.805, 7.946, 10.884], [-1.949, 4.174, 11.318], [-2.066, 7.742, 11.335], [1.583, 4.348, 11.353], [-5.514, 7.656, 11.392], [-1.352, 12.226, 11.402], [1.313, 7.724, 11.417], [-0.243, 3.367, 13.099], [-3.688, 8.657, 13.107], [-1.988, 5.978, 13.102], [-0.582, 8.615, 13.126], [1.068, 5.96, 13.158], [-5.042, 6.01, 13.166], [-3.367, 3.388, 13.169], [-5.265, 11.304, 13.203], [-6.702, 8.693, 13.206], [-3.981, 13.996, 13.253], [2.415, 8.632, 13.248], [-2.387, 11.336, 13.275], [-0.528, 6.889, 14.251], [-3.55, 6.897, 14.258], [-2.195, 9.522, 14.271], [0.818, 9.569, 14.28], [2.48, 6.877, 14.336], [-1.872, 4.214, 14.328], [-6.552, 6.879, 14.354], [-5.213, 9.541, 14.353], [-0.189, 1.595, 14.352], [1.138, 4.204, 14.382], [-3.875, 12.239, 14.407], [-0.89, 12.219, 14.399], [-2.089, 7.776, 15.399], [-1.754, 2.461, 15.424], [-0.429, 5.129, 15.423], [-0.747, 10.416, 15.432], [-3.418, 5.131, 15.435], [0.914, 7.777, 15.439], [-5.085, 7.774, 15.449], [-3.748, 10.416, 15.474], [-5.424, 13.113, 15.481], [-6.755, 10.452, 15.476], [-2.412, 13.113, 15.498], [-4.081, 15.782, 15.496], [-0.628, 8.666, 17.657], [1.023, 6.027, 17.671], [-5.286, 11.336, 17.686], [-3.611, 8.659, 17.666], [-1.958, 6.02, 17.66], [-0.306, 3.356, 17.67], [-6.619, 8.675, 17.683], [-4.94, 6.015, 17.678], [-3.293, 3.336, 17.665], [2.365, 8.689, 17.673], [-3.964, 14.026, 17.691], [-2.279, 11.315, 17.682], [-0.754, 10.44, 19.888], [0.91, 7.778, 19.889], [-5.428, 13.113, 19.888], [-3.755, 10.438, 19.886], [-2.088, 7.773, 19.891], [-0.425, 5.111, 19.891], [-6.76, 10.444, 19.887], [-5.088, 7.774, 19.892], [-3.421, 5.106, 19.888], [-1.758, 2.442, 19.891], [-4.092, 15.782, 19.885], [-2.421, 13.109, 19.886], [-2.206, 9.551, 21.025], [-0.539, 6.885, 21.027], [1.127, 4.217, 21.023], [-5.209, 9.552, 21.024], [-3.54, 6.883, 21.026], [-1.874, 4.217, 21.026], [-0.207, 1.55, 21.024], [-6.542, 6.883, 21.022], [-0.872, 12.219, 21.022], [0.795, 9.553, 21.026], [2.461, 6.885, 21.023], [-3.875, 12.22, 21.02], [-0.655, 8.658, 22.16], [1.012, 5.991, 22.16], [-5.324, 11.326, 22.156], [-3.657, 8.658, 22.159], [-1.99, 5.99, 22.161], [-0.322, 3.323, 22.16], [-6.66, 8.658, 22.157], [-4.991, 5.989, 22.158], [-3.324, 3.322, 22.16], [2.346, 8.658, 22.159], [-3.99, 13.994, 22.156], [-2.323, 11.326, 22.157], [-0.784, 10.43, 24.376], [0.883, 7.763, 24.377], [2.551, 5.094, 24.373], [-3.785, 10.43, 24.374], [-2.117, 7.762, 24.377], [-0.451, 5.094, 24.376], [1.217, 2.426, 24.373], [-5.119, 7.762, 24.374], [-3.452, 5.093, 24.376], [-1.785, 2.426, 24.376], [3.884, 7.762, 24.374], [-2.451, 13.097, 24.374], [-0.654, 8.657, 26.597], [1.014, 5.988, 26.591], [-5.323, 11.324, 26.588], [-3.655, 8.658, 26.592], [-1.988, 5.989, 26.595], [-0.32, 3.319, 26.591], [-6.657, 8.657, 26.589], [-4.989, 5.989, 26.591], [-3.322, 3.32, 26.595], [2.347, 8.656, 26.593], [-3.989, 13.992, 26.588], [-2.321, 11.326, 26.591], [-2.208, 9.552, 27.73], [-0.539, 6.882, 27.73], [1.131, 4.211, 27.723], [-5.208, 9.55, 27.724], [-3.542, 6.885, 27.728], [-1.873, 4.213, 27.729], [-0.204, 1.544, 27.727], [-6.542, 6.883, 27.723], [-0.874, 12.221, 27.727], [0.795, 9.549, 27.733], [2.464, 6.88, 27.725], [-3.873, 12.219, 27.722], [-0.759, 10.447, 28.862], [0.917, 7.766, 28.865], [-5.42, 13.106, 28.857], [-3.761, 10.448, 28.858], [-2.092, 7.775, 28.865], [-0.417, 5.102, 28.858], [-6.755, 10.439, 28.858], [-5.094, 7.777, 28.859], [-3.425, 5.111, 28.863], [-1.752, 2.434, 28.862], [-4.086, 15.773, 28.858], [-2.426, 13.116, 28.859], [-0.624, 8.666, 31.05], [1.074, 5.961, 31.079], [-5.304, 11.358, 31.094], [-3.66, 8.695, 31.078], [-1.948, 5.993, 31.062], [-0.264, 3.332, 31.07], [-6.638, 8.663, 31.097], [-4.989, 6.021, 31.085], [-3.294, 3.364, 31.053], [2.409, 8.633, 31.068], [-3.97, 13.997, 31.104], [-2.33, 11.387, 31.077]]}, "structure_relaxed_in_r2scan": {"lattice_angstrom": [[4.002, 8.004, 0.0], [-8.004, 8.004, 0.0], [-3.22, 5.145, 48.961]], "species": ["Ti", "Ti", "Ti", "Ti", "Ti", "Ti", "Ti", "Ti", "Ti", "Ti", "Ti", "Ti", "N", "N", "N", "N", "N", "N", "N", "N", "N", "N", "N", "N", "Ti", "Ti", "Ti", "Ti", "Ti", "Ti", "Ti", "Ti", "Ti", "Ti", "Ti", "Ti", "P", "P", "P", "P", "P", "P", "P", "P", "In", "In", "In", "In", "In", "In", "P", "P", "P", "P", "P", "P", "Ga", "Ga", "Ga", "Ga", "Ga", "Ga", "P", "P", "P", "P", "P", "P", "In", "In", "In", "In", "In", "In", "P", "P", "P", "P", "P", "P", "Ga", "Ga", "Ga", "Ga", "Ga", "Ga", "P", "P", "P", "P", "P", "P", "In", "In", "In", "In", "In", "In", "P", "P", "P", "P", "P", "P", "Ga", "Ga", "Ga", "Ga", "Ga", "Ga", "P", "P", "P", "P", "P", "P", "In", "In", "In", "In", "In", "In", "P", "P", "P", "P", "P", "P", "Ga", "Ga", "Ga", "Ga", "Ti", "Ga", "Ga", "P", "P", "P", "P", "P", "P", "Ti", "Ti", "Ti", "Ti", "Ti", "Ti", "Ti", "Ti", "Ti", "Ti", "Ti", "Ti", "N", "N", "N", "N", "N", "N", "N", "N", "N", "N", "N", "N", "Ti", "Ti", "Ti", "Ti", "Ti", "Ti", "Ti", "Ti", "Ti", "Ti", "Ti", "Ti", "Al", "Al", "Al", "Al", "Al", "Al", "Al", "Al", "Al", "Al", "Al", "Al", "Ti", "Ti", "Ti", "Ti", "Ti", "Ti", "Ti", "Ti", "Ti", "Ti", "Ti", "Ti", "N", "N", "N", "N", "N", "N", "N", "N", "N", "N", "N", "N", "Ti", "Ti", "Ti", "Ti", "Ti", "Ti", "Ti", "Ti", "Ti", "Ti", "Ti", "Ti", "Al", "Al", "Al", "Al", "Al", "Al", "Al", "Al", "Al", "Al", "Al", "Al", "Ti", "Ti", "Ti", "Ti", "Ti", "Ti", "Ti", "Ti", "Ti", "Ti", "Ti", "Ti", "N", "N", "N", "N", "N", "N", "N", "N", "N", "N", "N", "N", "Ti", "Ti", "Ti", "Ti", "Ti", "Ti", "Ti", "Ti", "Ti", "Ti", "Ti", "Ti", "Al", "Al", "Al", "Al", "Al", "Al", "Al", "Al", "Al", "Al", "Al", "Al"], "cartesian_positions_angstrom": [[1.109, 2.623, -15.714], [2.454, 5.325, -15.696], [-3.869, 10.572, -15.709], [3.78, 7.96, -15.683], [-2.535, 13.296, -15.683], [-5.189, 7.933, -15.651], [-0.542, 5.322, -15.607], [-1.884, 2.63, -15.592], [0.775, 7.978, -15.575], [-3.55, 5.29, -15.604], [-0.876, 10.589, -15.566], [-2.206, 7.952, -15.552], [-4.004, 12.395, -14.668], [1.01, 4.439, -14.588], [-5.322, 9.723, -14.57], [-1.02, 12.398, -14.523], [-0.32, 1.777, -14.523], [-6.652, 7.048, -14.527], [-1.994, 4.418, -14.495], [2.336, 7.087, -14.478], [-2.344, 9.719, -14.417], [0.681, 9.759, -14.395], [-3.67, 7.027, -14.413], [-0.649, 7.051, -14.378], [-5.428, 11.517, -13.554], [-6.805, 8.841, -13.502], [-2.554, 11.542, -13.424], [-4.122, 14.175, -13.419], [-0.339, 3.57, -13.331], [2.289, 8.85, -13.344], [-3.856, 8.781, -13.318], [-3.45, 3.566, -13.291], [0.93, 6.17, -13.292], [-5.161, 6.092, -13.281], [-0.77, 8.788, -13.211], [-2.114, 6.12, -13.254], [-4.263, 12.35, -11.624], [3.967, 7.94, -11.578], [0.868, 8.028, -11.48], [-1.138, 11.885, -11.477], [-1.832, 3.968, -11.455], [-2.463, 8.006, -11.457], [1.382, 3.87, -11.426], [-5.682, 8.091, -11.449], [1.91, 6.06, -10.019], [1.984, 9.892, -9.952], [-1.935, 10.003, -9.905], [-1.954, 13.892, -9.991], [-2.035, 5.988, -9.882], [-6.022, 10.021, -9.744], [-4.023, 14.028, -8.444], [-3.946, 10.064, -8.337], [-0.02, 6.005, -8.329], [-0.066, 1.945, -8.298], [0.025, 9.978, -8.297], [-4.025, 6.003, -8.316], [-4.018, 3.998, -7.017], [-3.989, 8.02, -7.034], [-4.014, 12.071, -7.049], [0.0, -0.054, -7.024], [-0.036, 3.997, -7.031], [0.004, 7.985, -7.003], [-2.022, 12.016, -5.718], [-5.995, 8.006, -5.725], [-6.017, 12.008, -5.735], [2.009, 7.988, -5.705], [-2.021, 4.001, -5.708], [-2.001, 8.007, -5.709], [-2.001, 10.005, -4.164], [-6.003, 6.003, -4.164], [-6.003, 10.005, -4.164], [2.001, 6.003, -4.164], [-2.001, 2.001, -4.164], [-2.001, 6.003, -4.164], [0.0, 10.005, -2.616], [-4.002, 6.003, -2.616], [-4.002, 10.005, -2.616], [-4.002, 14.007, -2.616], [0.0, 2.001, -2.616], [0.0, 6.003, -2.616], [-4.002, 4.002, -1.308], [-4.002, 8.004, -1.308], [-4.002, 12.006, -1.308], [0.0, 0.0, -1.308], [0.0, 4.002, -1.308], [0.0, 8.004, -1.308], [-2.001, 12.006, 0.0], [-6.003, 8.004, 0.0], [-6.003, 12.006, 0.0], [2.001, 8.004, 0.0], [-2.001, 4.002, 0.0], [-2.001, 8.004, 0.0], [-2.001, 10.005, 1.549], [-6.003, 6.003, 1.549], [-6.003, 10.005, 1.549], [2.001, 6.003, 1.549], [-2.001, 2.001, 1.549], [-2.001, 6.003, 1.549], [0.0, 10.005, 3.098], [-4.002, 6.003, 3.098], [-4.002, 10.005, 3.098], [-4.002, 14.007, 3.098], [0.0, 2.001, 3.098], [0.0, 6.003, 3.098], [-4.002, 4.002, 4.406], [-4.002, 8.004, 4.406], [-4.002, 12.006, 4.406], [0.0, 0.0, 4.406], [0.0, 4.002, 4.406], [0.0, 8.004, 4.406], [-2.041, 12.119, 5.73], [-6.013, 7.971, 5.748], [-5.984, 12.057, 5.741], [2.041, 7.89, 5.732], [-1.99, 3.903, 5.657], [-2.014, 8.094, 5.658], [-2.005, 5.998, 6.986], [-2.081, 10.107, 7.211], [-1.93, 1.895, 7.218], [-6.004, 10.023, 7.223], [-2.179, 14.048, 7.449], [2.178, 5.967, 7.458], [-3.924, 5.992, 8.565], [-0.087, 5.971, 8.565], [-0.01, 9.984, 8.632], [-4.042, 10.157, 8.919], [0.051, 1.821, 8.886], [-3.995, 13.96, 9.328], [-3.704, 3.995, 9.812], [-0.307, 7.964, 9.799], [-3.84, 7.987, 9.807], [-0.165, 3.977, 9.814], [-6.117, 10.018, 10.716], [-3.787, 11.912, 10.854], [3.853, 7.85, 10.966], [-1.914, 4.159, 11.335], [-2.094, 7.761, 11.322], [1.545, 4.376, 11.372], [-5.485, 7.659, 11.41], [-1.281, 12.201, 11.418], [1.256, 7.784, 11.411], [-0.23, 3.383, 13.082], [-3.716, 8.642, 13.091], [-2.005, 5.976, 13.125], [-0.592, 8.62, 13.103], [1.077, 5.974, 13.166], [-5.09, 5.989, 13.198], [-3.388, 3.391, 13.16], [-5.266, 11.302, 13.192], [-6.721, 8.692, 13.192], [-3.995, 13.966, 13.288], [2.412, 8.638, 13.21], [-2.412, 11.339, 13.24], [-0.53, 6.88, 14.241], [-3.562, 6.883, 14.247], [-2.208, 9.532, 14.254], [0.815, 9.579, 14.262], [2.486, 6.874, 14.341], [-1.878, 4.214, 14.317], [-6.572, 6.88, 14.366], [-5.228, 9.54, 14.338], [-0.194, 1.598, 14.316], [1.138, 4.201, 14.374], [-3.899, 12.221, 14.427], [-0.909, 12.202, 14.398], [-2.102, 7.773, 15.395], [-1.76, 2.465, 15.424], [-0.434, 5.12, 15.43], [-0.754, 10.395, 15.434], [-3.427, 5.118, 15.44], [0.902, 7.786, 15.429], [-5.093, 7.771, 15.453], [-3.754, 10.403, 15.46], [-5.443, 13.105, 15.505], [-6.772, 10.45, 15.478], [-2.422, 13.095, 15.515], [-4.091, 15.794, 15.501], [-0.602, 8.68, 17.66], [1.053, 6.05, 17.672], [-5.252, 11.349, 17.682], [-3.585, 8.676, 17.666], [-1.929, 6.032, 17.656], [-0.268, 3.376, 17.666], [-6.586, 8.699, 17.683], [-4.91, 6.027, 17.678], [-3.261, 3.355, 17.657], [2.391, 8.723, 17.671], [-3.927, 14.045, 17.695], [-2.247, 11.329, 17.677], [-0.759, 10.443, 19.884], [0.905, 7.78, 19.888], [-5.434, 13.114, 19.883], [-3.762, 10.44, 19.886], [-2.096, 7.776, 19.884], [-0.431, 5.114, 19.884], [-6.767, 10.449, 19.883], [-5.096, 7.773, 19.887], [-3.426, 5.107, 19.884], [-1.765, 2.447, 19.886], [-4.099, 15.785, 19.887], [-2.428, 13.109, 19.883], [-2.208, 9.549, 21.029], [-0.543, 6.885, 21.03], [1.124, 4.218, 21.029], [-5.213, 9.551, 21.029], [-3.543, 6.881, 21.03], [-1.876, 4.218, 21.032], [-0.21, 1.55, 21.029], [-6.546, 6.882, 21.029], [-0.874, 12.218, 21.028], [0.793, 9.552, 21.03], [2.458, 6.886, 21.029], [-3.878, 12.218, 21.026], [-0.657, 8.659, 22.174], [1.011, 5.99, 22.175], [-5.324, 11.325, 22.173], [-3.658, 8.657, 22.175], [-1.992, 5.991, 22.175], [-0.322, 3.323, 22.172], [-6.659, 8.657, 22.174], [-4.992, 5.987, 22.174], [-3.325, 3.322, 22.175], [2.346, 8.659, 22.175], [-3.992, 13.992, 22.173], [-2.324, 11.324, 22.174], [-0.827, 10.405, 24.388], [0.84, 7.737, 24.388], [2.508, 5.07, 24.387], [-3.827, 10.404, 24.386], [-2.159, 7.737, 24.388], [-0.493, 5.069, 24.389], [1.175, 2.4, 24.386], [-5.161, 7.738, 24.386], [-3.494, 5.068, 24.389], [-1.827, 2.401, 24.388], [3.842, 7.736, 24.386], [-2.494, 13.072, 24.386], [-0.656, 8.655, 26.604], [1.011, 5.989, 26.599], [-5.327, 11.324, 26.598], [-3.657, 8.658, 26.6], [-1.99, 5.989, 26.603], [-0.324, 3.318, 26.602], [-6.66, 8.656, 26.598], [-4.992, 5.99, 26.599], [-3.325, 3.32, 26.601], [2.344, 8.654, 26.6], [-3.992, 13.993, 26.596], [-2.324, 11.326, 26.599], [-2.212, 9.553, 27.746], [-0.544, 6.882, 27.748], [1.127, 4.21, 27.743], [-5.212, 9.552, 27.743], [-3.546, 6.886, 27.745], [-1.878, 4.212, 27.746], [-0.209, 1.544, 27.746], [-6.545, 6.884, 27.742], [-0.878, 12.222, 27.744], [0.79, 9.548, 27.746], [2.46, 6.88, 27.747], [-3.876, 12.22, 27.742], [-0.766, 10.451, 28.89], [0.907, 7.769, 28.898], [-5.426, 13.107, 28.887], [-3.768, 10.45, 28.889], [-2.101, 7.78, 28.895], [-0.424, 5.101, 28.888], [-6.764, 10.439, 28.893], [-5.1, 7.781, 28.89], [-3.433, 5.112, 28.892], [-1.763, 2.435, 28.894], [-4.095, 15.777, 28.888], [-2.431, 13.118, 28.889], [-0.588, 8.704, 31.077], [1.103, 5.971, 31.102], [-5.269, 11.37, 31.125], [-3.625, 8.718, 31.105], [-1.909, 6.011, 31.087], [-0.246, 3.344, 31.097], [-6.604, 8.675, 31.128], [-4.954, 6.045, 31.113], [-3.26, 3.368, 31.079], [2.437, 8.664, 31.1], [-3.941, 14.019, 31.133], [-2.285, 11.404, 31.104]]}}], "notes_on_the_results": {"notes": ["in cells 1 and 2 the two interfaces together are rich in the semiconductor's anions, as the search could choose among a face's endings and add atoms; a real contact with fewer to draw on could have another barrier", "a negative interface energy may mean that the two crystals gain by reacting, or may come from where a free chemical potential was put in its range. The barrier is that of the arrangements found, and another search could give a different one", "the search could add or remove atoms at the chemical potentials given, as if from a reservoir, and the interface energy includes what that gained; had the two crystals been their only source, with pure elements left over or the alloy's proportions shifted, the same cells would give 1.50 J/m², or less if those elements reacted in turn", "along (001) this ordered alloy is a stack of pure planes, and the search tried only three of each face's four endings, so which parent compound's layer meets the contact, and a surplus of up to a plane, may come from that limit or from only a slight preference"]}, "run_times": ["structure search with the learned potential PET-MAD, 2 runs (285 to 288 atoms): 972 to 1,148 s each on 16 vCPUs (Intel Xeon).", "r²SCAN relaxation in our DFT code, 2 runs (285 to 288 atoms): 788 to 824 s each on 60 vCPUs (AMD EPYC, Intel Xeon).", "r²SCAN single point in our DFT code (288 atoms): 1,058 s on 60 vCPUs (Intel Xeon).", "r²SCAN single point in our DFT code (285 atoms): 357 s on 60 vCPUs (AMD EPYC)."]}